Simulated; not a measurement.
{"material": "amorphous W₆₃Ir₃₇", "nominal_atomic_percent": {"Ir": 37.0, "W": 63.0}, "how_its_cells_were_made": "The learned potential PET-MAD-S 1.6 cooled 6 melts of about 100 atoms (starting temperature 2900 to 3000 K) at 24 to 210 K/ps, with its pressure corrected to DFT's, to 45% of their starting temperature, and then to 300 K in a few ps. VASP, in r²SCAN at one k-point, without spin, then relaxed each glass's atoms and volume at 0 K. So fast a quench leaves more disorder than a real glass has, and the composition may really crystallise or unmix.", "cell": "Number 4 of 5. One cell's values scatter about the glass's.", "atoms_in_the_cell": {"Ir": 38, "W": 64}, "structure": {"method": "A learned potential's quench, relaxed in r²SCAN by VASP.", "cubic_cell_side_angstrom": 11.724, "positions_angstrom": {"Ir": [[8.73, 3.67, 4.54], [10.95, 10.24, 4.74], [7.3, 1.05, 0.8], [6.4, 3.17, 7.55], [5.75, 8.18, 9.4], [2.43, 7.06, 4.95], [1.74, 6.21, 0.19], [0.42, 1.89, 8.46], [1.69, 9.6, 5.83], [10.99, 1.73, 10.84], [6.06, 5.89, 1.67], [5.04, 1.07, 2.52], [8.62, 8.87, 9.21], [5.23, 7.95, 0.27], [3.7, 9.27, 2.07], [9.86, 3.1, 2.19], [1.14, 8.98, 3.23], [10.31, 5.61, 3.26], [0.41, 4.7, 7.94], [8.08, 10.56, 2.53], [0.26, 11.11, 0.1], [6.1, 3.38, 11.5], [2.8, 5.03, 8.72], [4.6, 3.86, 2.31], [8.62, 10.4, 11.62], [10.5, 0.11, 6.83], [7.81, 4.19, 9.54], [5.38, 5.33, 9.05], [8.75, 5.32, 1.12], [6.88, 6.16, 10.99], [0.25, 5.26, 5.38], [3.89, 1.82, 5.21], [8.17, 11.31, 8.01], [4.57, 11.69, 8.86], [1.97, 4.22, 1.76], [5.0, 0.66, 11.38], [9.31, 1.96, 8.72], [6.91, 5.27, 5.99]], "W": [[10.54, 11.32, 9.45], [10.81, 7.24, 1.25], [1.49, 9.59, 9.86], [0.72, 2.0, 1.07], [9.0, 8.37, 3.73], [11.51, 7.81, 5.28], [9.29, 6.32, 5.56], [6.95, 7.96, 5.48], [1.12, 0.72, 5.44], [10.54, 4.17, 9.72], [0.98, 6.26, 2.91], [2.94, 4.57, 4.26], [10.89, 2.72, 6.29], [1.54, 8.67, 0.66], [5.93, 3.23, 4.58], [0.15, 3.26, 3.7], [9.85, 0.63, 1.39], [8.81, 2.89, 11.5], [10.42, 6.72, 7.85], [6.2, 8.29, 2.83], [8.35, 1.82, 6.31], [3.76, 11.2, 6.35], [7.6, 6.7, 8.16], [10.6, 8.91, 10.88], [3.99, 5.1, 11.41], [4.4, 2.84, 9.55], [6.84, 1.43, 9.54], [8.28, 10.93, 5.25], [3.04, 11.12, 3.77], [7.65, 5.92, 3.53], [10.25, 1.15, 4.19], [2.29, 0.71, 10.38], [5.9, 10.47, 1.24], [1.57, 7.27, 7.48], [5.0, 6.1, 4.38], [2.68, 11.61, 1.1], [6.67, 10.51, 10.07], [2.56, 1.99, 3.1], [0.52, 0.03, 2.84], [8.05, 8.03, 0.89], [3.31, 7.28, 9.86], [1.73, 3.28, 6.17], [3.62, 6.68, 2.14], [9.39, 6.38, 10.52], [10.61, 9.75, 1.95], [0.34, 6.8, 9.98], [4.76, 6.91, 7.1], [11.26, 4.66, 0.49], [3.91, 9.95, 10.93], [4.28, 4.23, 6.69], [11.49, 9.17, 7.97], [5.72, 10.81, 4.22], [1.41, 11.27, 7.88], [9.15, 8.94, 6.66], [7.6, 1.2, 3.61], [1.51, 3.54, 10.49], [7.15, 3.34, 2.15], [6.07, 0.73, 6.53], [6.16, 9.73, 7.26], [9.09, 4.4, 7.33], [4.28, 8.75, 5.04], [2.98, 1.76, 7.8], [3.49, 2.47, 0.45], [3.52, 9.22, 8.05]]}}, "density": {"method": "The volume that VASP's r²SCAN gave after the learned potential's quench.", "known_error": "Against 31 measured amorphous metals it was 3% high on average, and its root-mean-square error in a change was 9%.", "g_per_cm3": 19.6}, "resistivity": {"method": "Calculated by the Kubo–Greenwood formula, in r²SCAN without spin, by our plane-wave PAW DFT code, at 500 eV on a shifted 3×3×3 mesh. The formula's delta function is broadened to a half-width of 0.1 eV at 1/e of its height. The conductivity is averaged over the axes. The structure is VASP's relaxed one, with no thermal motion, so the temperature enters only by the Fermi function. Spin–orbit coupling, localisation beyond the cell, and a real sample's impurities, voids and surfaces are left out.", "known_error": "It narrowly missed our bar on 93 measured amorphous metals with under 40% of Mn, Fe and Co. It was about 10% low on average, and the root-mean-square error of the logarithm was 26% (32% among films), against 53% for one constant. By a split made afterwards, the 71 that are based on transition metals give 21% against 28%, with 83% of clearly different pairs in the right order, where our bar is 85%. All ten that measure over 300 µΩ cm came out at 0.4 to 0.7 of that. Only one of the 93 held nitrogen, and none was a boride or phosphide of an early transition metal.", "at_300_k_microohm_cm": 133.0, "at_other_broadenings_microohm_cm": {"0.05 eV": 138.0, "0.2 eV": 137.0, "0.4 eV": 135.0}, "notes_on_the_results": {"cautions": ["Among the checked alloys that were calculated at 100 to 200 µΩ cm, one constant did as well as this method (22%), so a small difference from another such alloy may not be real."]}}, "density_of_states": {"method": "Our sums over the same levels, in r²SCAN without spin, by our plane-wave PAW DFT code, each broadened by exp(−x²/s²) with s = 0.15 eV, and counting both spins.", "known_error": "It wasn't checked against measurements. A measured Sommerfeld coefficient is larger than the bare one, by the electrons' coupling to vibrations and spins.", "at_the_fermi_level_per_ev_and_atom": 0.72}, "run_times": ["r²SCAN ground state and Kubo–Greenwood sums in our DFT code (102 atoms): 392 s on 16 vCPUs (AMD EPYC)."]}